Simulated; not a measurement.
{"formula": "Sc2SnTe4", "space_group": "C2/m", "property": "orbital make-up of the electronic states", "method": {"name": "r²SCAN+rVV10, with Löwdin's projections of the states", "program": "our DFT code", "known_error": "In our tests on 61 crystals, our DFT code and VASP agreed within 0.05 eV on a centre and 1 point on a share nine times in ten, but another choice of orbitals often changes a share by 10 to 60% of itself, and typically moves a centre by 0.1 eV, or by 0.3 for an early metal's d and 0.7 for a metal's p."}, "notes": ["Our DFT code projects the states on free atoms' orbitals, made orthogonal by Löwdin's method, and our own script averages over energy, so counts and shares are approximate.", "A shell's centre is the mean energy of the middle 80% of its filled states, over all its element's atoms, and its marks are the means around their 10% and 90% points. Its count includes its share of the bonds, so a formally empty shell has one too.", "Energies are from the valence-band top, and states are counted down to −17 eV. A shell may have gaps between its marks, so its centre is a mean and needn't be a level. Weight in a distant band can pull a mark far out, and the centre too.", "The shares of the highest filled and the lowest empty state are means over any states that are degenerate with them. Those within 0.3 eV can differ, since a flatter band nearby can outweigh that state.", "The rest of the states lies in shells that aren't named, such as most elements' outer s, or in no orbital, as between the atoms. Most metals' empty p shells aren't projected on, so their neighbours' counts and shares take in part of that weight.", "The d shell of Sc is wide enough to take in part of the neighbours' states, so its weight in the filled states can be too high.", "These states are calculated without spin–orbit coupling, which would split Sn 5p and Te 5p, and could mix or swap the make-up of the band edges."], "caution": "The crystal's structure or ground state is in some doubt; see the notes after the results.", "values": {"filled_shells": {"Sc 3d": {"electrons_per_atom": 1.7, "centre_eV": -2.67, "lower_mark_eV": null, "upper_mark_eV": -1.4}, "Sn 5s": {"electrons_per_atom": 1.9, "centre_eV": -6.23, "lower_mark_eV": -9.6, "upper_mark_eV": -1.1}, "Sn 5p": {"electrons_per_atom": 1.8, "centre_eV": null, "lower_mark_eV": null, "upper_mark_eV": -2.3}, "Te 5s": {"electrons_per_atom": 1.8, "centre_eV": -11.33, "lower_mark_eV": -12.0, "upper_mark_eV": -9.5}, "Te 5p": {"electrons_per_atom": 4.6, "centre_eV": -2.79, "lower_mark_eV": -4.6, "upper_mark_eV": -1.4}}, "shares_within_0.3_eV_of_the_valence_band_top_percent": {"Te 5p": 65, "Sn 5s": 17, "Sc 3d": 12, "Sn 5p": 2, "Te 5s": 1, "the rest": 3}, "shares_within_0.3_eV_of_the_conduction_band_bottom_percent": {"Sc 3d": 70, "Sn 5p": 16, "Te 5p": 7, "Te 5s": 1, "the rest": 5}, "shares_of_the_highest_filled_state_percent": {"Te 5p": 59, "Sc 3d": 22, "Sn 5s": 15, "Te 5s": 1, "the rest": 3}, "shares_of_the_lowest_empty_state_percent": {"Sc 3d": 67, "Sn 5p": 21, "Te 5p": 5, "Te 5s": 2, "the rest": 5}}, "structure": {"cell": {"a": 16.125, "b": 4.199, "c": 7.226, "beta": 114.55}, "sites": [["Sc", "4i", 0.259, 0, 0.278], ["Sn", "2a", 0, 0, 0], ["Te", "4i", 0.129, 0, 0.4681], ["Te", "4i", 0.3565, 0, 0.0145]], "relaxed_in": "r²SCAN+rVV10", "starting_structure": "a calculated one from the Alexandria database"}, "ground_state": {"method": "r²SCAN+rVV10", "program": "our DFT code", "energy_above_hull_meV_per_atom": 44, "magnetic_order": "none"}, "notes_on_the_results": {"notes": ["Part of Sn 5p lies far down, among the s bands, which pull its lower mark down to −11.4 eV, and can pull its centre too, which comes out at −4.53 eV, so neither is given as a value.", "Part of Sc 3d lies far down, among the s bands, which pull its lower mark down to −7.4 eV, so that isn't given as a value.", "The remaining notes are on the crystal's structure and ground state.", "In r²SCAN+rVV10, a gap as narrow as this crystal's is often half the real one, or less."]}, "run_times": {"this_property": ["Our DFT code, r²SCAN+rVV10 single point with density of states (7 atoms, 486 k-points, 1,764-point k-mesh for the density of states): 39 s on 16 vCPUs (AMD EPYC)."]}}